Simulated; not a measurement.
{"formula": "Fe3Ni3Al2", "space_group": "Pmmm", "property": "band gap", "method": {"name": "HSE06, without phonons or spin–orbit coupling", "program": "dft", "known_error": "In our tests HSE06 closed several narrow gaps, of up to 0.3 eV, and an optical one of 0.75 eV. A zero can also be false where the real crystal has a lower symmetry."}, "notes": ["The remaining notes are on the crystal's structure and ground state.", "r²SCAN puts the magnetic metals Cr, Fe and Co too low in energy beside many of their compounds, so one that has been made can seem unstable, most of all where that element is among its competing phases.", "r²SCAN can give a metal moments that are too large, or that the real one lacks, and can choose the wrong order."], "structure": {"cell": {"a": 3.993, "b": 4.062, "c": 5.77}, "sites": [["Fe", "1a", 0, 0, 0], ["Fe", "2s", 0.5, 0, 0.248], ["Ni", "1c", 0, 0, 0.5], ["Ni", "1f", 0.5, 0.5, 0], ["Ni", "1h", 0.5, 0.5, 0.5], ["Al", "2r", 0, 0.5, 0.2536]], "relaxed_in": "r²SCAN", "starting_structure": "a calculated one from the Alexandria database"}, "values": {"band_gap_eV": 0.0}, "ground_state": {"method": "r²SCAN", "program": "dft", "energy_above_hull_meV_per_atom": 75, "band_gap_eV": 0.0, "magnetic_order": "ferromagnetic"}, "notes_on_the_results": {"notes": ["Neither spin has a gap at the Fermi level in HSE06."]}, "run_times": {"this_property": ["HSE06 single point with band energies (8 atoms, 245 k-points, bands at 13 k-points, spin-polarised): 42 s on 16 vCPUs (AMD EPYC).", "HSE06 single point (8 atoms, 245 k-points, spin-polarised): 31 s on 16 vCPUs (AMD EPYC).", "Together these used 19 vCPU-minutes."]}}